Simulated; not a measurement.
{"formula": "Y6BiP3Se2", "space_group": "C2/m", "property": "optical response and colour of a metal", "method": {"name": "r²SCAN", "program": "dft", "known_error": "In our tests on 21 metals, its reflectance near 633 nm missed the measured one by 4 percentage points in the median, but by 19 to 28 in copper, TiN and AuAl₂, and in an earlier test by 38 in VN."}, "notes": ["The spectrum is that of independent particles, without local fields or spin–orbit coupling. The free electrons' damping isn't calculated, but taken as 0.1 eV. The transitions between bands are smeared by 0.1 eV, and their lifetimes, which would smooth peaks and dips, are left out.", "A reflectance is a flat surface's at normal incidence, and the colour is that of its mirror reflection in daylight. They and ε are means over polarisations. The film is free-standing and has that mean ε, and the sunlight is AM1.5G. The sphere is far smaller than the wavelength, and a value for a range is a mean over photon energy.", "The lowest plasmon is taken as the first energy at which ε₁ rises through zero with an ε₂ under 2, or under 5 if that zero is sharp. The strongest peak of energy loss can lie far higher. Over 8 eV ε₁ often grazes zero, so the plasmon can be many eV wide, and another zero could have counted. Its energy hasn't been tested against measurement."], "values": {"unscreened_plasma_energy_of_free_electrons_eV": 3.76, "least_unscreened_plasma_energy_over_polarisations_eV": 3.28, "polarisation_of_plasmon_and_onset": "in the direction in which the crystal conducts best", "lowest_plasmon_eV": 16.24, "interband_onset_eV": null, "reflectance_percent": {"450 nm": 31, "550 nm": 27, "633 nm": 26, "650 nm": 26}, "permittivity_at_633_nm": {"ε1": 6.3, "ε2": 5.2}, "interband_ε2": {"0.5 eV": 5.1, "0.75 eV": 2.3, "1 eV": 2.9, "1.25 eV": 2.9, "1.5 eV": 3.8, "2 eV": 5.1, "3 eV": 8.2, "5 eV": 8.4}, "colour_CIELAB": {"L*": 59, "a*": 1, "b*": -5, "C*": 5}, "sunlight_absorbed_by_an_opaque_piece_percent": 64, "daylight_through_a_10_nm_film_percent": 55, "width_of_hyperbolic_range_eV": 0.07, "absorption_of_a_small_sphere_in_water_um2_per_um3": {"400 to 700 nm": 10, "700 to 1350 nm": 13}, "mean_interband_ε2_from_800_to_2500_nm": 3.0}, "structure": {"cell": {"a": 18.001, "b": 4.088, "c": 8.286, "beta": 104.27}, "sites": [["Y", "4i", 0.1627, 0, 0.5944], ["Y", "4i", 0.1742, 0, 0.0737], ["Y", "4i", 0.4961, 0, 0.2692], ["Bi", "2a", 0, 0, 0], ["P", "2c", 0, 0, 0.5], ["P", "4i", 0.3332, 0, 0.1689], ["Se", "4i", 0.3312, 0, 0.6634]], "relaxed_in": "r²SCAN", "starting_structure": "a calculated one from the Alexandria database"}, "ground_state": {"method": "r²SCAN", "program": "dft", "energy_above_hull_meV_per_atom": 35, "magnetic_order": "none"}, "notes_on_the_results": {"notes": ["The free electrons' plasma energy is 3.76 eV (4.1 along b, 3.9 at 45° from a and 3.3 at 31° from c). The plasmon is given for light polarised in the direction in which the crystal conducts best. That polarisation's ε₁ first rises through zero at 1.36 eV, but with an ε₂ of 3.5 that is too damped to count as a plasmon. With such a loss a zero counts only if its width is under a fifth of its energy, and this one's width is 0.42 eV. The lowest zero that is sharp, or has little loss, is the plasmon at 16.24 eV.", "Up to 8 eV, the mean ε₂ of the transitions between bands has a local peak of 8.8 at 3.8 eV. For light polarised in the direction in which the crystal conducts best, the ε₂ of the transitions between bands is already over 1 at 0.3 eV, the lowest energy that is looked at, so no onset is given. A clear window, in which it stays under 1 just above the plasmon, is looked for only where the plasmon lies under 5 eV.", "At 633 nm, depending on the polarisation, the reflectance runs from 23 to 31%, a contrast of 7 points by the unrounded values.", "Between 0.5 and 5 eV, a small sphere of it in water absorbs with its most prominent peak at 1.14 eV, where its cross-section for each volume is 23 μm² per μm³ and ε is −3.0 + 2.8i for the polarisation that absorbs most. By 5 eV that cross-section has risen further, to 41. The sphere's plasmon needs ε₁ near −3.5 and a small ε₂.", "From 1.07 eV to 1.14 eV the crystal is hyperbolic: ε₁ is negative for one polarisation and positive for another, and in both larger in size than ε₂. The loss matters least at 1.11 eV, where ε is −3.9 + 3.0i at 45° from a and 3.8 + 2.8i at 31° from c. Its lower end is set by the positive ε₁, and just beyond it ε is 2.6 + 2.6i at 30° from c. Its upper end is set by the negative ε₁, and just beyond it ε is −2.8 + 2.8i at 45° from a."]}, "run_times": {"this_property": ["r²SCAN single point with independent-particle optics (12 atoms, 240 k-points, 120-point k-mesh for the optics, 177 bands, k·p interpolation between the k-points): 53 s on 16 vCPUs (AMD EPYC)."]}}